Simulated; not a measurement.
{"series": "dissociative adsorption, as the site changes (reaction: GeH₃C₄H₉(g) → GeH₂C₄H₉* + H*; crystal: Si; face: (001)-2×1; cover of the other sites: none)", "what_changes": "the site", "about": "These values are gathered from the members' own records, and the series may have further members that aren't given here. A pair of members is compared in the methods that have both. The methods disagree on it if two put it in opposite orders, each by more than any stated margin, and it's otherwise too close to tell if one is within that margin. Signs are counted likewise. A percentage is null where the mean size is within the margin. Agreement between methods doesn't show that they're right.", "quantities": [{"quantity": "the adsorption energy, in eV", "methods_and_checks": ["Plane-wave PAW DFT on slabs in the DFT code, with no zero-point terms. A learned potential proposed the structures, r²SCAN+rVV10 converged them, and any other method is a single point on those. This sort of step missed our check against measurements. Against 3 measured activation energies of hydrides' and HCl's sticking on Si(001) and Ge(001), with zero-point terms added and the lowest of our mechanisms for each, r²SCAN+rVV10 was off by 0.33 eV on average (98% of their mean size), and too low in each. On the same structures the error was 0.26 eV (77%) in HSE06-D3(BJ), 0.21 eV (62%) in rev-vdW-DF2, 0.19 eV (57%) in RPBE. An apparent activation energy of sticking is only a rough measure of the saddle's energy from the gas. RPBE has no dispersion term, so can put a state that dispersion binds, as it does a large adsorbed molecule, far too high. The methods' agreement is therefore also counted without it."], "members": [{"member": "at facing atoms of two dimer rows (bare Si and bare Si)", "note": "Its own record lists a doubt.", "r²SCAN+rVV10": -0.86, "HSE06-D3(BJ)": -1.02, "rev-vdW-DF2": -0.8, "RPBE": 0.04}, {"member": "at the two atoms of one dimer (bare Si and bare Si)", "r²SCAN+rVV10": -0.85, "HSE06-D3(BJ)": -1.01, "rev-vdW-DF2": -0.8, "RPBE": 0.0}], "agreement": {"margin": 0.03, "all methods but RPBE": {"on_each_member's_sign": {"agree": 2, "disagree": 0}, "on_each_pair's_order": {"agree": 0, "disagree": 0, "too_close_to_tell": 1}}, "all methods": {"on_each_member's_sign": {"agree": 0, "disagree": 1, "too_close_to_tell": 1}, "on_each_pair's_order": {"agree": 0, "disagree": 0, "too_close_to_tell": 1}}, "HSE06-D3(BJ) against r²SCAN+rVV10": {"on_each_member's_sign": {"agree": 2, "disagree": 0}, "on_each_pair's_order": {"agree": 0, "disagree": 0, "too_close_to_tell": 1}, "mean_difference": -0.16, "mean_absolute_difference_as_percent_of_the_mean_size": 18.7, "mean_absolute_difference_in_changes_between_members_as_percent_of_their_mean_size": null}, "rev-vdW-DF2 against r²SCAN+rVV10": {"on_each_member's_sign": {"agree": 2, "disagree": 0}, "on_each_pair's_order": {"agree": 0, "disagree": 0, "too_close_to_tell": 1}, "mean_difference": 0.055, "mean_absolute_difference_as_percent_of_the_mean_size": 6.4, "mean_absolute_difference_in_changes_between_members_as_percent_of_their_mean_size": null}, "RPBE against r²SCAN+rVV10": {"on_each_member's_sign": {"agree": 0, "disagree": 1, "too_close_to_tell": 1}, "on_each_pair's_order": {"agree": 0, "disagree": 0, "too_close_to_tell": 1}, "mean_difference": 0.875, "mean_absolute_difference_as_percent_of_the_mean_size": 102.3, "mean_absolute_difference_in_changes_between_members_as_percent_of_their_mean_size": null}}}, {"quantity": "the reaction energy, in eV", "methods_and_checks": ["Plane-wave PAW DFT on slabs in the DFT code, with no zero-point terms. A learned potential proposed the structures, r²SCAN+rVV10 converged them, and any other method is a single point on those. This sort of step missed our check against measurements. Against 3 measured activation energies of hydrides' and HCl's sticking on Si(001) and Ge(001), with zero-point terms added and the lowest of our mechanisms for each, r²SCAN+rVV10 was off by 0.33 eV on average (98% of their mean size), and too low in each. On the same structures the error was 0.26 eV (77%) in HSE06-D3(BJ), 0.21 eV (62%) in rev-vdW-DF2, 0.19 eV (57%) in RPBE. An apparent activation energy of sticking is only a rough measure of the saddle's energy from the gas. RPBE has no dispersion term, so can put a state that dispersion binds, as it does a large adsorbed molecule, far too high. The methods' agreement is therefore also counted without it."], "members": [{"member": "at facing atoms of two dimer rows (bare Si and bare Si)", "note": "Its own record lists a doubt.", "r²SCAN+rVV10": -2.52, "HSE06-D3(BJ)": -2.59, "rev-vdW-DF2": -2.09, "RPBE": -1.2}, {"member": "at the two atoms of one dimer (bare Si and bare Si)", "r²SCAN+rVV10": -2.7, "HSE06-D3(BJ)": -2.84, "rev-vdW-DF2": -2.49, "RPBE": -1.62}], "agreement": {"margin": 0.03, "all methods but RPBE": {"on_each_member's_sign": {"agree": 2, "disagree": 0}, "on_each_pair's_order": {"agree": 1, "disagree": 0}}, "all methods": {"on_each_member's_sign": {"agree": 2, "disagree": 0}, "on_each_pair's_order": {"agree": 1, "disagree": 0}}, "HSE06-D3(BJ) against r²SCAN+rVV10": {"on_each_member's_sign": {"agree": 2, "disagree": 0}, "on_each_pair's_order": {"agree": 1, "disagree": 0}, "mean_difference": -0.105, "mean_absolute_difference_as_percent_of_the_mean_size": 4.0, "mean_absolute_difference_in_changes_between_members_as_percent_of_their_mean_size": 38.9}, "rev-vdW-DF2 against r²SCAN+rVV10": {"on_each_member's_sign": {"agree": 2, "disagree": 0}, "on_each_pair's_order": {"agree": 1, "disagree": 0}, "mean_difference": 0.32, "mean_absolute_difference_as_percent_of_the_mean_size": 12.3, "mean_absolute_difference_in_changes_between_members_as_percent_of_their_mean_size": 122.2}, "RPBE against r²SCAN+rVV10": {"on_each_member's_sign": {"agree": 2, "disagree": 0}, "on_each_pair's_order": {"agree": 1, "disagree": 0}, "mean_difference": 1.2, "mean_absolute_difference_as_percent_of_the_mean_size": 46.0, "mean_absolute_difference_in_changes_between_members_as_percent_of_their_mean_size": 133.3}}}]}